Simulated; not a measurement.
{"formula": "YbGa2H2", "space_group": "P-3m1", "property": "relaxed structure and formation energy", "method": {"name": "r²SCAN", "program": "dft", "known_error": "On compounds other than oxides and halides in our tests, it missed measured formation enthalpies by 0.06 eV per atom and volumes by 1.6% on average. Its competing phases and elements may have used any of our builds. Put on one zero, their energies agreed within 0.13 meV per atom in nine of ten, but about one magnetic run in fifty ended in another state."}, "notes": ["A learned potential took the relaxation's first steps, and DFT finished it. No distortion of lower symmetry was looked for, except any that an order of spins or orbitals brings, so the crystal may be unstable against one.", "The hull is built from a list of measured and predicted phases of these elements, in the same method. Most of those were relaxed by a learned potential and then loosely by DFT, which in a few left the potential's cell as it was.", "The states at the Fermi level are averaged over about 0.1 eV.", "The formation energy leaves out zero-point energy, which matters with so much hydrogen.", "The formation energy is relative to fcc Yb, α-Ga and H₂ molecules.", "Our list of phases has no other structure of this formula, so none was compared.", "r²SCAN binds trivalent Yb too weakly, by about 0.6 eV for each Yb atom beyond its usual error, and divalent YbCl₂ by 0.4, in our tests against measurement. It also puts Yb's filled 4f levels too high, which narrows the gap of a compound of divalent Yb or closes it."], "values": {"formation_energy_eV_per_atom": -0.448, "energy_above_hull_meV_per_atom": 17, "cohesive_energy_eV_per_atom": 2.92, "band_gap_eV": 0.0, "states_at_fermi_level_per_eV_per_atom": 0.12, "unenhanced_sommerfeld_coefficient_mJ_per_K2_per_mol_of_atoms": 0.28, "density_g_per_cm3": 7.74, "volume_Å3_per_atom": 13.5, "magnetic_order": "none", "formation_energy_with_spin_orbit_eV_per_atom": -0.439, "band_gap_with_spin_orbit_eV": 0.0, "states_at_fermi_level_with_spin_orbit_per_eV_per_atom": null, "dimensions_of_bonding": 3, "is_polar": false, "nearest_neighbours_Å": {"Ga–H": 1.7, "Yb–H": 2.46}, "neighbours": {"Yb": "6 H at 2.46 Å and 6 Ga at 3.17 Å", "Ga": "1 H at 1.70 Å, 3 Ga at 2.45 Å and 3 Yb at 3.17 Å", "H": "1 Ga at 1.70 Å and 3 Yb at 2.46 Å"}, "lowest_mixture_of_other_formulas": [{"formula": "Yb2H5", "space_group": "I4_1/amd", "share_of_atoms": 0.56, "formation_energy_eV_per_atom": -0.674, "structure_is_by_analogy": true}, {"formula": "YbGa6", "space_group": "P2/c", "share_of_atoms": 0.28, "formation_energy_eV_per_atom": -0.313, "structure_is_by_analogy": true}, {"formula": "Ga", "share_of_atoms": 0.16}], "energy_above_that_mixture_meV_per_atom": 17}, "structure": {"cell": {"a": 4.215, "c": 4.386}, "sites": [["Yb", "1a", 0, 0, 0], ["Ga", "2d", "1/3", "2/3", 0.4631], ["H", "2d", "1/3", "2/3", 0.0748]], "relaxed_in": "r²SCAN", "before_relaxation": {"source": "a calculated one from the Alexandria database", "space_group": "P-3m1", "cell": {"a": 4.258, "c": 4.336}, "sites": [["Yb", "1a", 0, 0, 0], ["Ga", "2d", "1/3", "2/3", 0.4591], ["H", "2d", "1/3", "2/3", 0.0681]]}}, "notes_on_the_results": {"notes": ["The values with spin–orbit coupling rest on a further run, with no atom moved. All the others leave it out. The states vary steeply with energy near the Fermi level, so their average can be far from the density at that level itself.", "Through its 6 H, Yb shares edges with 6 Yb. That count leaves out Ga.", "The relaxed crystal is itself among the listed phases, one built by analogy with a form of SrGa₂H₂.", "No moments survive from a start with parallel spins.", "Its electrons could fill whole bands, but these overlap the next by at least 0.82 eV."]}, "run_times": {"relaxation_and_ground_state": ["The learned potential PET-MAD, first guess at the structure, which DFT may not use (5 atoms): 15 s on 4 vCPUs (AMD EPYC).", "r²SCAN single point, 4 runs (5 atoms): from 3 s (486 k-points, light settings) to 7 s (1,617 k-points) on 4 vCPUs (Intel Xeon), summing to 22 s.", "r²SCAN relaxation (5 atoms, 600 k-points, 7 steps): 13 s on 4 vCPUs (Intel Xeon).", "r²SCAN single point with band energies (5 atoms, 900 k-points, bands at 376 k-points): 14 s on 4 vCPUs (Intel Xeon).", "r²SCAN single point with density of states (5 atoms, 336 k-points, 2,688-point k-mesh for the density of states): 10 s on 4 vCPUs (Intel Xeon).", "r²SCAN+SOC single point with density of states (5 atoms, 336 k-points, 2,688-point k-mesh for the density of states): 12 s on 16 vCPUs (Intel Xeon).", "Together these used 8.1 vCPU-minutes."]}}